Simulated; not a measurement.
{"formula": "C15H13MnNO5", "space_group": "P-1", "property": "relaxed structure and formation energy", "method": {"name": "r²SCAN+rVV10", "program": "dft", "known_error": "On molecular and organic crystals with hydrogen in our tests, none with a Hubbard U, it put 14 formation energies 0.1 eV per atom below their measured enthalpies, and made volumes 5% too small, on average. Its competing phases and elements may have used one too. Put on one zero, their energies agreed within 0.13 meV per atom in nine of ten, but about one magnetic run in fifty ended in another state."}, "notes": ["DFT took every step of the relaxation. No distortion of lower symmetry was looked for, except any that an order of spins or orbitals brings, so the crystal may be unstable against one.", "The hull is built from a list of measured and predicted phases of these elements, in the same method. Most of those were relaxed by a learned potential and then loosely by DFT, which in a few left the potential's cell as it was.", "In our tests the cohesive energies of 22 transition metals missed by 0.4 eV per atom on average, and a compound carries its elements' errors in proportion.", "The formation energy leaves out zero-point energy, which matters with so much hydrogen.", "An organic compound can lie far above the hull and still keep, since its bonds change only over high barriers.", "The groups are judged by their atoms' distances, and leave out bonds to metals.", "A label such as H1 counts that element's sites, in the structure's order.", "The formation energy is relative to N₂ molecules, H₂ molecules, antiferromagnetic δ-Mn (lower in r²SCAN+rVV10 than its usual form), graphite and O₂ molecules.", "Our list of phases has no other structure of this formula, so none was compared.", "Without a U, the gap in r²SCAN+rVV10 of a compound with moments on an open d shell can be several times too narrow.", "r²SCAN+rVV10 can choose the wrong magnetic order, or give one to a crystal that really has none."], "values": {"formation_energy_eV_per_atom": -0.341, "energy_above_hull_meV_per_atom": 205, "cohesive_energy_eV_per_atom": 5.16, "band_gap_eV": 1.15, "gap_is_direct": false, "least_direct_gap_eV": 1.18, "density_g_per_cm3": 1.65, "volume_Å3_per_atom": 9.83, "magnetic_order": "ferrimagnetic", "kind_of_order_is_decided_in_this_method": true, "net_moment_μB_per_formula_unit": 0.0, "covalent_groups_of_non_metals_per_formula_unit": {"C7H9NO": 1, "C8H4O4": 1}, "dimensions_of_bonding": 3, "is_polar": false, "nearest_neighbours_Å": {"H–C": 1.08, "C–O": 1.26, "N–O": 1.32, "C–C": 1.38, "Mn–O": 2.09}, "neighbours": {"N": "1 O at 1.32 Å and 2 C at 1.35 Å", "H1, H2, H3, H4, H5, H6, H7, H8, H9, H10, H11, H12 and H13": "1 C at 1.08 to 1.09 Å", "Mn1": "6 O (2 at 2.09, 2 at 2.13 and 2 at 2.15 Å) [MnO₆ octahedron, angles 86 to 94°]", "Mn2": "6 O (2 at 2.12, 2 at 2.16 and 2 at 2.18 Å) [MnO₆ octahedron, angles 83 to 97°]", "C1, C4, C9 and C15": "3 C at 1.38 to 1.51 Å", "C2 and C11": "3 H at 1.09 Å and 1 C at 1.49 to 1.50 Å", "C3 and C10": "1 H at 1.08 Å, 1 N at 1.35 Å and 1 C at 1.38 to 1.39 Å (N–C–C 120°)", "C5, C6, C8, C12 and C14": "1 H at 1.08 Å and 2 C at 1.39 to 1.40 Å (C–C–C 120 to 121°)", "C7 and C13": "2 O at 1.26 Å (126° apart) and 1 C at 1.50 to 1.51 Å", "O1, O2, O4 and O5": "1 C at 1.26 Å and 1 Mn at 2.09 to 2.16 Å (C–O–Mn 125 to 132°)", "O3": "1 N at 1.32 Å and 2 Mn at 2.15 and 2.18 Å"}, "shortest_distances_of_other_pairs_Å": {"Mn–Mn": 3.65}, "lowest_mixture_of_other_formulas": [{"formula": "C", "share_of_atoms": 0.407}, {"formula": "NH3·H2O", "space_group": "Pbca", "share_of_atoms": 0.2, "formation_energy_eV_per_atom": -0.675}, {"formula": "H2O", "space_group": "R-3", "share_of_atoms": 0.171, "formation_energy_eV_per_atom": -1.067, "structure_is_from": "the Materials Project"}, {"formula": "MnO(OH)", "space_group": "P2_1/c", "share_of_atoms": 0.114, "formation_energy_eV_per_atom": -1.754, "structure_is_from": "the Materials Project"}, {"formula": "CH4", "space_group": "I-43m", "share_of_atoms": 0.107, "formation_energy_eV_per_atom": -0.258, "structure_is_from": "the Materials Project"}], "energy_above_that_mixture_meV_per_atom": 205}, "structure": {"cell": {"a": 7.309, "b": 10.172, "c": 10.779, "alpha": 114.18, "beta": 104.28, "gamma": 96.36}, "sites": [["N", "2i", 0.1793, 0.7281, 0.9227], ["H", "2i", 0.0918, 0.577, 0.4826], ["H", "2i", 0.0222, 0.6849, 0.7185], ["H", "2i", 0.032, 0.7257, 0.4474], ["H", "2i", 0.0802, 0.3127, 0.8097], ["H", "2i", 0.192, -0.005, 0.3389], ["H", "2i", 0.2374, 0.661, 0.4156], ["H", "2i", 0.2513, 0.2883, 0.4607], ["H", "2i", 0.3614, 0.5678, 0.1972], ["H", "2i", 0.2028, 0.3889, 0.0818], ["H", "2i", 0.3585, 0.0496, 0.5938], ["H", "2i", 0.3395, 0.7686, 0.1254], ["H", "2i", 0.3637, 0.5205, 0.6935], ["H", "2i", 0.4299, 0.4304, 0.0641], ["Mn", "1a", 0, 0, 0], ["Mn", "1d", 0.5, 0, 0], ["C", "2i", 0.0342, 0.4811, 0.7414], ["C", "2i", 0.0869, 0.626, 0.4095], ["C", "2i", 0.0731, 0.6327, 0.7854], ["C", "2i", 0.0932, 0.0321, 0.6432], ["C", "2i", 0.1095, -0.0034, 0.4103], ["C", "2i", 0.1096, 0.4307, 0.8409], ["C", "2i", 0.1916, 0.0637, 0.7962], ["C", "2i", 0.2015, 0.0285, 0.552], ["C", "2i", 0.2215, 0.5307, 0.9816], ["C", "2i", 0.2534, 0.6808, 0.0205], ["C", "2i", 0.3083, 0.4779, 0.088], ["C", "2i", 0.3596, 0.3818, 0.4788], ["C", "2i", 0.3682, 0.2326, 0.23], ["C", "2i", 0.4225, 0.5103, 0.6081], ["C", "2i", 0.4368, 0.3709, 0.3698], ["O", "2i", 0.0949, 0.1028, 0.8821], ["O", "2i", 0.2008, 0.1546, 0.1975], ["O", "2i", 0.2146, 0.8724, 0.9632], ["O", "2i", 0.3638, 0.049, 0.8277], ["O", "2i", 0.4803, 0.2047, 0.1559]], "relaxed_in": "r²SCAN+rVV10", "before_relaxation": {"source": "a measured one from the Crystallography Open Database", "space_group": "P-1", "cell": {"a": 7.436, "b": 10.275, "c": 10.923, "alpha": 114.44, "beta": 104.89, "gamma": 96.04}, "sites": [["N", "2i", 0.1864, 0.7295, 0.9305], ["H", "2i", 0.0204, 0.6125, 0.4605], ["H", "2i", 0.0286, 0.6677, 0.7315], ["H", "2i", 0.0888, 0.7224, 0.4068], ["H", "2i", 0.1037, 0.3389, 0.8296], ["H", "2i", 0.1822, 0.0019, 0.3574], ["H", "2i", 0.2036, 0.6049, 0.4145], ["H", "2i", 0.2592, 0.3084, 0.4579], ["H", "2i", 0.2853, 0.5325, 0.1814], ["H", "2i", 0.2958, 0.3861, 0.0599], ["H", "2i", 0.3309, 0.0501, 0.5901], ["H", "2i", 0.3401, 0.7565, 0.1193], ["H", "2i", 0.3589, 0.5237, 0.6711], ["H", "2i", 0.4663, 0.5259, 0.1326], ["Mn", "1a", 0, 0, 0], ["Mn", "1d", 0.5, 0, 0], ["C", "2i", 0.0442, 0.4839, 0.7554], ["C", "2i", 0.0783, 0.6237, 0.3953], ["C", "2i", 0.0794, 0.6339, 0.7967], ["C", "2i", 0.0903, 0.0305, 0.6418], ["C", "2i", 0.1086, 0.0008, 0.4142], ["C", "2i", 0.1253, 0.4389, 0.8553], ["C", "2i", 0.1856, 0.0606, 0.7944], ["C", "2i", 0.1979, 0.0303, 0.5542], ["C", "2i", 0.2375, 0.5389, 0.9922], ["C", "2i", 0.2655, 0.6864, 0.0274], ["C", "2i", 0.3296, 0.4916, 0.1014], ["C", "2i", 0.3555, 0.3852, 0.4744], ["C", "2i", 0.3704, 0.2339, 0.2298], ["C", "2i", 0.416, 0.5141, 0.6024], ["C", "2i", 0.4394, 0.3716, 0.3714], ["O", "2i", 0.0879, 0.0963, 0.8759], ["O", "2i", 0.2026, 0.1616, 0.1951], ["O", "2i", 0.2188, 0.8736, 0.9693], ["O", "2i", 0.3555, 0.0481, 0.8277], ["O", "2i", 0.4835, 0.2039, 0.1609]]}}, "measured": ["The calculation began from the structure of COD 4102138 (Journal of the American Chemical Society, 2010, doi:10.1021/ja910818a)."], "notes_on_the_results": {"notes": ["Through its 6 O, each Mn shares corners with 2 Mn (Mn–O–Mn 115°). That count leaves out N and C.", "Started from a learned potential's guess instead, DFT ends with 50 of the 70 atoms over 0.15 Å from the places that are given, by up to 2.30 Å for H. That is 33 meV higher for all 70 atoms together.", "Its opposed Mn moments are equal, as in an antiferromagnet, and it counts as ferrimagnetic only because no symmetry relates their sites.", "The band gap is indirect, from the zone-boundary point k = (0.5, −0.5, 0) to a point near k = (0.3, −0.39, 0.44). Both edges of the gap belong to the spin of the negative moments. The least direct gap within one spin lies at a point near k = (0.26, −0.34, 0.31). Here k is in the reciprocal axes of the conventional cell."]}, "run_times": {"relaxation_and_ground_state": ["The learned potential PET-OMat, first guess at the structure, which DFT may not use (70 atoms): 62 s on 4 vCPUs (AMD EPYC).", "r²SCAN+rVV10 single point, 33 runs (spin-polarised): from 15 s (70 atoms, 16 k-points, light settings) to 2.9 min (140 atoms, 40 k-points) on 16 vCPUs, summing to 23 min.", "r²SCAN+rVV10 relaxation, 4 runs (70 atoms, spin-polarised): from 33 s (16 k-points, 2 steps) to 75 s (12 k-points, 13 steps) on 16 vCPUs (AMD EPYC), summing to 3.5 min.", "r²SCAN+rVV10 single point with band energies, 3 runs (70 atoms, 80 k-points, spin-polarised): from 92 s (bands at 60 k-points) to 1.9 min (bands at 99 k-points) on 16 vCPUs (AMD EPYC), summing to 5.3 min.", "Together these used 8.4 vCPU-hours."]}}